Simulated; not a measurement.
{"formula": "CaAgPdF6", "space_group": "C2/c", "property": "orbital make-up of the electronic states", "method": {"name": "r²SCAN, with Löwdin's projections of the states", "program": "our DFT code", "known_error": "In our tests on 61 crystals, our DFT code and VASP agreed within 0.05 eV on a centre and 1 point on a share nine times in ten, but another choice of orbitals often changes a share by 10 to 60% of itself, and typically moves a centre by 0.1 eV, or by 0.3 for an early metal's d and 0.7 for a metal's p."}, "notes": ["Our DFT code projects the states on free atoms' orbitals, made orthogonal by Löwdin's method, and our own script averages over energy, so counts and shares are approximate.", "A shell's centre is the mean energy of the middle 80% of its filled states, over all its element's atoms, and its marks are the means around their 10% and 90% points. Its count includes its share of the bonds, so a formally empty shell has one too.", "What a shell has below the lowest energy that is counted, as in the 2s bands of N, O and F, is left out, so its count can be short.", "Energies are from the valence-band top, and states are counted down to −12 eV. A shell may have gaps between its marks, so its centre is a mean and needn't be a level. Weight in a distant band can pull a mark far out, and the centre too.", "The shares of the highest filled and the lowest empty state are means over any states that are degenerate with them. Those within 0.3 eV can differ, since a flatter band nearby can outweigh that state.", "The rest of the states lies in shells that aren't named, such as most elements' outer s, or in no orbital, as between the atoms. Most metals' empty p shells aren't projected on, so their neighbours' counts and shares take in part of that weight.", "The empty d shell of Ca is projected on for the shares, and not for the counts.", "The d shell of Ca is wide enough to take in part of the neighbours' states, so its weight in the filled states can be too high.", "The remaining notes are on the crystal's structure and ground state.", "r²SCAN can choose the wrong magnetic order, or give one to a crystal that really has none."], "caution": "The crystal's structure or ground state is in some doubt; see the notes after the results.", "values": {"filled_shells": {"Ag 4d": {"electrons_per_atom": 9.8, "centre_eV": -1.34, "lower_mark_eV": -3.2, "upper_mark_eV": -0.6}, "Pd 4d": {"electrons_per_atom": 8.0, "centre_eV": -3.44, "lower_mark_eV": -6.6, "upper_mark_eV": -1.3}, "F 2p": {"electrons_per_atom": 5.7, "centre_eV": -4.49, "lower_mark_eV": -6.1, "upper_mark_eV": -2.6}}, "shares_within_0.3_eV_of_the_valence_band_top_percent": {"Ag 4d": 46, "F 2p": 30, "Pd 4d": 19, "the rest": 3}, "shares_within_0.3_eV_of_the_conduction_band_bottom_percent": {"Pd 4d": 51, "F 2p": 38, "Ag 4d": 6, "Ca 3d": 1, "the rest": 5}, "shares_of_the_highest_filled_state_percent": {"Ag 4d": 41, "F 2p": 34, "Pd 4d": 21, "the rest": 3}, "shares_of_the_lowest_empty_state_percent": {"Pd 4d": 56, "F 2p": 38, "the rest": 5}}, "structure": {"cell": {"a": 5.882, "b": 9.831, "c": 9.373, "beta": 90.02}, "sites": [["Ag", "4a", 0, 0, 0], ["Ca", "4e", 0, 0.3248, 0.25], ["Pd", "4e", 0, 0.6622, 0.25], ["F", "8f", 0.1434, 0.4852, 0.8631], ["F", "8f", 0.1534, 0.1926, 0.8618], ["F", "8f", 0.1824, 0.165, 0.3728]], "relaxed_in": "r²SCAN", "starting_structure": "a calculated one from the Alexandria database"}, "ground_state": {"method": "r²SCAN", "program": "our DFT code", "energy_above_hull_meV_per_atom": 83, "magnetic_order": "antiferromagnetic", "kind_of_order_is_decided_in_this_method": false}, "notes_on_the_results": {"notes": ["The remaining notes are on the crystal's structure and ground state.", "The crystal's relaxation began in space group P-31c with 18 atoms in the primitive cell, and didn't keep that symmetry.", "The magnetic order is undecided, since the states that were compared may fill their orbitals differently.", "Against the structure on which the magnetic orders were first compared, the lowest one's relaxation strains the crystal by up to 2.7% and shifts atoms by up to 0.14 Å.", "Without a U, the gap in r²SCAN of a compound with moments on an open d shell can be several times too narrow."]}, "run_times": {"this_property": ["Our DFT code, r²SCAN single point with density of states, 2 runs (36 atoms, 45 k-points, 360-point k-mesh for the density of states, spin-polarised): 3.5 to 3.8 min each on 16 vCPUs (AMD EPYC).", "Of these, the runs added for the analysis of the shells (methods run: r²SCAN) used 56 vCPU-minutes.", "Of these, the runs added for the analysis of the band edges (methods run: r²SCAN) used 60 vCPU-minutes.", "A calculation may also rest on runs that weren't added for it."]}}